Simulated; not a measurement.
{"formula": "VNi5Al4", "space_group": "P4/mmm", "property": "plasma frequency and Fermi velocity", "method": {"name": "r²SCAN", "program": "The DFT code and BoltzTraP2 26.3.1", "known_error": "In our tests on 28 metals, its plasma frequencies missed the measured ones by 13% in the median and were mostly too high, most of all in the magnets Fe and FeSn, at 1.7 and 2.6 times the measured."}, "notes": ["BoltzTraP2 interpolated the bands from 1575 irreducible k-points. The sums over the Fermi surface are at 300 K, without spin–orbit coupling. The plasma frequency is Drude's, unscreened. All electrons are taken to have one mean free path λ, which isn't calculated. Correlations that make electrons heavier are left out.", "These are the figures of the magnetic order that is given, and can change much with that order.", "The remaining notes are on the crystal's structure and ground state.", "r²SCAN can give a metal moments that are too large, or that the real one lacks, and can choose the wrong order."], "caution": "The crystal's structure or ground state is in some doubt; see the notes after the results.", "values": {"plasma_frequency_eV": 4.78, "rms_fermi_velocity_1e5_m_per_s": 4.48, "resistivity_times_mean_free_path_1e-16_ohm_m2": 10.5, "lowest_plasma_frequency_eV": 3.83, "highest_plasma_frequency_eV": 5.19, "resistivity_times_mean_free_path_along_best_axis_1e-16_ohm_m2": 8.94, "resistivity_times_mean_free_path_along_worst_axis_1e-16_ohm_m2": 15.9}, "structure": {"cell": {"a": 2.833, "c": 14.754}, "sites": [["V", "1a", 0, 0, 0], ["Ni", "1d", 0.5, 0.5, 0.5], ["Ni", "2h", 0.5, 0.5, 0.106], ["Ni", "2h", 0.5, 0.5, 0.3043], ["Al", "2g", 0, 0, 0.2044], ["Al", "2g", 0, 0, 0.4019]], "relaxed_in": "r²SCAN", "starting_structure": "a calculated one from the Alexandria database"}, "ground_state": {"method": "r²SCAN", "program": "dft", "energy_above_hull_meV_per_atom": 22, "magnetic_order": "antiferromagnetic", "kind_of_order_is_decided_in_this_method": false}, "notes_on_the_results": {"notes": ["The plasma frequency is 5.19 eV in the ab plane and 3.83 along c, with a root mean square of 4.78. On their own k-mesh, these sums have 0.52 states per eV and atom at the Fermi level.", "The resistivity times λ is 8.94 × 10⁻¹⁶ Ω m² in the ab plane and 15.9 along c, with a harmonic mean of 10.5.", "The remaining notes are on the crystal's structure and ground state.", "The magnetic order is undecided, since the lowest states are too close to rank with confidence."]}, "run_times": {"this_property": ["r²SCAN single point with band energies, 14 runs (20 atoms, 392 k-points, spin-polarised): from 33 s (bands at 49 k-points) to 77 s (bands at 320 k-points) on 16 vCPUs (AMD EPYC), summing to 14 min.", "BoltzTraP2, band interpolation and Boltzmann transport, 5 runs (20 atoms, 28 bands): from 6 s (49 irreducible k-points) to 33 s (1,575 irreducible k-points) on 4 vCPUs (AMD EPYC), summing to 70 s.", "Together these used 3.9 vCPU-hours."]}}